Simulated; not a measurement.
{"formula": "Y3NpPu2N6", "space_group": "C2/m", "property": "Mössbauer parameters", "of": {"nucleus": "237Np"}, "method": {"name": "r²SCAN", "program": "dft", "known_error": "In our tests its isomer shifts missed 6 measured ones by 6 mm/s on average, of a range of 92."}, "notes": ["The parameters are for atoms at rest. They are calculated with harder PAW data than usual. Velocities are for the γ ray of 59.54 keV. The coupling is eQVzz, for the ground level's tabulated quadrupole moment Q of +3886 mb (Stone, IAEA, INDC(NDS)-0833, 2021).", "The isomer shift is against NpAl₂, from the density at the nucleus by a straight line that is fitted to the measured shifts of 6 sites. So few sites, of which only one is in a metal, make the known error itself unsure. The one of Np(VI) was missed by 16 mm/s when it was left out of the fit. We haven't compared this nucleus's calculated couplings with measured ones.", "Spin–orbit coupling is left out, which can move the gradients at and beside Np and Pu. In our tests it moved some heavy elements' by next to nothing, and Bi's in Bi₂Se₃ by over half.", "The gradients are those of the magnetic state, whose order, uneven filling of the orbitals or slight distortion can give a site a gradient or an asymmetry that the structure's symmetry forbids.", "The remaining notes are on the crystal's structure and ground state.", "A partly filled 5f shell has several states in r²SCAN, and a calculation can end in one that is up to 0.1 eV per atom above the lowest, with another gap and another ranking of the magnetic orders. In our tests, r²SCAN's volumes for metals with moments on uranium, plutonium or americium ran from 6% too small to 15% too large.", "The ground state's moments on neptunium and plutonium are the spins alone, without the orbital moments that spin–orbit coupling brings. The real moments on neptunium and plutonium, and their order, may be quite different, and in many such metals they vanish.", "DFT can miss strong correlation in the 5f bands of neptunium and plutonium, so the real states at the Fermi level may be quite different.", "r²SCAN can give a metal moments that are too large, or that the real one lacks, and can choose the wrong order."], "values": {"sites": {"Np": {"isomer_shift_mm_per_s": -5, "quadrupole_coupling_mm_per_s": null}}}, "structure": {"cell": {"a": 6.022, "b": 10.431, "c": 6.052, "beta": 109.35}, "sites": [["Y", "2a", 0, 0, 0], ["Y", "4g", 0, 0.3319, 0], ["Np", "2d", 0, 0.5, 0.5], ["Pu", "4h", 0, 0.1665, 0.5], ["N", "4i", 0.2526, 0, 0.7484], ["N", "8j", 0.2484, 0.3348, 0.7496]], "relaxed_in": "r²SCAN", "starting_structure": "a calculated one from the Alexandria database"}, "ground_state": {"method": "r²SCAN", "program": "dft", "energy_above_hull_meV_per_atom": 7, "magnetic_order": "antiferromagnetic"}, "notes_on_the_results": {"notes": ["At Np the calculation gives a quadrupole coupling eQVzz of +19.23 mm/s, from Vzz = +9.83 at 57° to its shortest bond (to N) and η = 0.11, with Vzz in 10²¹ V/m².", "No quadrupole coupling is given as a value, since the f shell may be partly filled, and this calculation can't be relied on for which of its orbitals are filled.", "No hyperfine field is given, since at Np it usually comes mostly from the 5f electrons' orbital moment, which needs spin–orbit coupling."]}, "run_times": {"this_property": ["r²SCAN single point with electric field gradients (24 atoms, 540 k-points, spin-polarised, 800 eV cutoff): 3.1 min on 32 vCPUs (AMD EPYC).", "r²SCAN single point with electric field gradients (24 atoms, 256 k-points, spin-polarised, 800 eV cutoff): 7.1 min on 16 vCPUs (Intel Xeon).", "Together these used 3.5 vCPU-hours."]}}